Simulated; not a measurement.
{"formula": "Ca2ScMoO6", "space_group": "C2/m", "property": "effective masses", "method": {"name": "r²SCAN+U without spin–orbit coupling or phonons, as the bare bands' conductivity masses, averaged over each edge's carriers at 300 K", "program": "The DFT code and BoltzTraP2 26.3.1"}, "notes": ["A carrier's mass is the harmonic mean over directions.", "The distance to the next band is the least at one k-point, among the states within 0.1 eV of the edge.", "The masses are averaged over magnetic domains.", "The moments are held in their order, which a real crystal may have lost at 300 K. Another order, even of nearly the same energy, can halve or double a heavy mass.", "Values are capped at 50 mₑ. A heavier mass is only rough, and the interpolation's noise can make it far too light.", "These masses can depend strongly on the U, and with the same U two codes differed by a quarter in one of our tests. Real carriers in such a crystal may hop as small polarons, which are left out.", "The remaining notes are on the crystal's structure and ground state.", "The gap in r²SCAN+U may be too narrow, but a U on Mo or W can also open a gap in a crystal that is really a metal.", "r²SCAN+U can choose the wrong magnetic order, or give one to a crystal that really has none.", "A U can give moments to a compound with one d electron that really has none, as it does the metal SrVO₃, and VO₂, whose ions really pair."], "caution": "Some of these results are doubtful; see the notes after them.", "values": {"electron_mass_mₑ": 1.1, "electron_masses_by_direction_mₑ": {"at 2° from the normal to the bc plane": 0.78, "along b": 1.4, "at 2° from c": 1.4}, "electron_density_of_states_mass_mₑ": 2.3, "effective_density_of_conduction_states_at_300_K_per_cm3": 8.9e+19, "distance_to_the_next_conduction_band_of_its_spin_eV": 0.12, "hole_mass_mₑ": 7.0, "hole_masses_by_direction_mₑ": {"along b": 3.7, "at 2° from c": 7.0, "at 2° from the normal to the bc plane": "over 50"}, "hole_density_of_states_mass_mₑ": 15, "effective_density_of_valence_states_at_300_K_per_cm3": 1.5e+21, "distance_to_the_next_valence_band_of_its_spin_eV": 1.6}, "structure": {"cell": {"a": 9.55, "b": 5.625, "c": 5.583, "beta": 125.79}, "sites": [["Ca", "4i", 0.2492, 0, 0.7741], ["Sc", "2a", 0, 0, 0], ["Mo", "2d", 0, 0.5, 0.5], ["O", "4i", 0.2648, 0, 0.3682], ["O", "8j", 0.0588, 0.2539, 0.8043]], "relaxed_in": "r²SCAN+U (U = 2.7 eV on Mo)", "starting_structure": "a calculated one from the Alexandria database"}, "ground_state": {"method": "r²SCAN+U", "program": "dft", "energy_above_hull_meV_per_atom": 14, "magnetic_order": "antiferromagnetic"}, "notes_on_the_results": {"notes": ["Holes: 3.72 mₑ along b, 7.01 at 2° from c and 69 at 2° from the normal to the bc plane, with a harmonic mean of 7.04. Their density-of-states mass, with all bands and valleys, is 15.3 mₑ. At the edge's own wavevector, the next band of its spin lies 1.95 eV lower. Among the states within 0.1 eV of the edge, that vertical distance falls to about 1.60 eV.", "The magnetic cell is twice as large as the crystal's primitive cell. That folds the bands, so the next band can be the same one, brought from another wavevector."], "on_the_method": {"known_error": "We have no test on magnets or on bands as narrow as its holes', whose masses depend strongly on the functional and the U, and whose real carriers often hop as small polarons."}}, "run_times": {"this_property": ["r²SCAN+U single point with band energies, 6 runs (20 atoms, 192 k-points, spin-polarised): from 31 s (bands at 110 k-points) to 89 s (bands at 310 k-points) on 16 vCPUs (AMD EPYC), summing to 5.6 min.", "BoltzTraP2, band interpolation and Boltzmann transport (20 atoms, 6 bands, 645 irreducible k-points): 9 s on 4 vCPUs (AMD EPYC).", "Together these used 90 vCPU-minutes."]}}